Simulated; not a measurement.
{"title": "Further dissociation, on bare monoclinic ZrO₂(-111): first WF₆ dissociates at its bond to F; and in this step the fragment gives F to the face", "sort": "further dissociation", "process": "Steps of this sort occur in chemical vapour and atomic layer deposition. These molecules and this surface are one of many combinations that were calculated for comparison, and need not be a working process.", "equation": "WF₅* → WF₄* + F*", "notation": "A star marks what is bound to the surface.", "surface": "bare monoclinic ZrO₂(-111), carrying the product of WF₆ → WF₅* + F*. Its W atom is bonded to two O of the face's own", "molecules": ["WF₆, tungsten hexafluoride"], "series": [{"series": "on several surfaces: first WF₆ dissociates at its bond to F; and in this step the fragment gives F to the face", "what_changes": "the surface", "here": "bare monoclinic ZrO₂(-111)"}, {"series": "on bare monoclinic ZrO₂(-111): WF₆ loses one F after another, the first as it arrives from the gas", "what_changes": "the number of ligands already lost", "here": 1}], "method": {"slab": "The slab was cut from the bulk crystal, with 3 trilayers, of which the lowest is held. Its back is bare and relaxed. The cell has r²SCAN+rVV10's own lattice constants. For this record DFT relaxed all but the 36 held atoms of the slab's 115 (WZr₃₆O₇₂F₆), in a periodic cell of 11.97 by 12.18 Å at 114° (1.33 nm²) that is 25 Å high.", "dft": "Plane-wave PAW DFT in our DFT code, with a cutoff of 570 eV (around which the plane waves fade out), the Γ point alone, Gaussian smearing of 0.01 eV and a dipole correction. Structures were converged on r²SCAN+rVV10's own forces, to 0.03 eV/Å unless a doubt says otherwise, by our optimiser, in which a learned potential only chooses the next point. Each energy is then a single point with a search for lower electronic states, magnetic ones included. The values in HSE06-D3(BJ), rev-vdW-DF2, RPBE and ωB97M-V are such single points on r²SCAN+rVV10's structures, and not those methods' own minima or saddles. RPBE has no dispersion term, so can put a state that dispersion binds, as it does a large adsorbed molecule, far too high.", "search": "Paths were searched with the potential PET-MAD (PET-MAD-S 1.6, learned from r²SCAN without spin), with D3(BJ) added. From 8 choices of reacting atoms it relaxed 245 poses with the bonds half made, tried to climb from 33 of them to saddles, and drove the bonds from 20 other starts, and found 18 paths, repeats included. The choices were of these sorts: towards a Zr atom bonded to one F and six O, with the W brought to an O atom bonded to two Zr; towards a Zr atom bonded to six O, with the W brought to an O atom bonded to two Zr. A second learned potential made 162 further searches for saddles. 4 of the lowest paths were then tried in DFT. The record gives one that runs downhill from the gas if there is one, and otherwise the lowest, preferring those without side reactions. Each saddle has a negative curvature in DFT, and was followed down on both sides. A lower path, or another reaction altogether, may exist.", "zero_point_terms": "They are harmonic, from the vibrations of 6 atoms at and around the reacting bonds, with all the others held. Each is for r²SCAN+rVV10's own states, and needn't suit a method whose value is between others. ", "warnings": "The optimiser's points go through the program's interface for dynamics, which can warn of a trajectory's energy whenever the search jumps to an unrelated structure. A real change of electronic state at a given structure shows against its single point, and is then listed as a doubt."}, "known_errors": ["This sort of step hasn't been checked against measurements. Where 17 of our saddles' energies from the gas were set against experiments, mostly for small molecules on silicon and metals, r²SCAN+rVV10 was off by 0.38 eV on average (70% of their mean size), and too low in 16. On the same structures the error was 0.30 eV (55%) in rev-vdW-DF2, 0.28 eV (51%) in RPBE.", "In 97 random steps of this kind, searched with one potential, a second search with twice the tries found a path more than 0.1 eV lower, or one with no barrier, in 16, where barriers averaged 0.9 eV. Three slower ones hadn't ended, and neither search can find a mechanism that wasn't among its routes.", "On our structures, mostly of non-metals, VASP's single points repeated 133 of r²SCAN+rVV10's barriers to 0.008 eV on average (1% of their mean size), and 159 reaction energies to 0.012 eV (1%). A finer k-mesh moved such values by under 0.01 eV on average (under 1%), and by 0.17 eV at most.", "Energies are electronic ones, extrapolated to no smearing, with no zero-point, thermal or entropy terms and no spin–orbit coupling. They hold for this slab and coverage, and the slab's size wasn't varied for this case."], "reacting_bonds": {"site_and_mechanism": "towards a Zr atom bonded to one F and six O, with the W brought to an O atom bonded to two Zr", "bonds_to_break": ["W109–F113"], "pairs_that_the_search_drew_together": ["W109–O108"]}, "outcome": "One saddle was found on the path.", "values": [{"quantity": "barrier", "definition": "The energy of the saddle less that of the surface before the step. The path itself starts 0.10 eV above the latter, and no barrier between those two was calculated.", "eV": {"r²SCAN+rVV10": 0.39, "HSE06-D3(BJ)": 0.5, "rev-vdW-DF2": 0.42, "RPBE": 0.61, "ωB97M-V": 0.4}, "agreement": "The slab's 4 methods with dispersion span 0.11 eV, or 28% of r²SCAN+rVV10's value.", "zero_point_term_to_add_eV": {"r²SCAN+rVV10": -0.02}}, {"quantity": "reverse barrier", "definition": "The energy of the saddle less that of the path's end.", "eV": {"r²SCAN+rVV10": 0.47, "HSE06-D3(BJ)": 0.62, "rev-vdW-DF2": 0.51, "RPBE": 0.68, "ωB97M-V": 0.51}, "agreement": "The slab's 4 methods with dispersion span 0.15 eV, or 32% of r²SCAN+rVV10's value.", "zero_point_term_to_add_eV": {"r²SCAN+rVV10": -0.01}}, {"quantity": "reaction energy", "definition": "The energy of the path's end less that of the surface before the step. It's negative where the step releases energy. The product is the minimum in which this path ends, and may not be the lowest.", "eV": {"r²SCAN+rVV10": -0.08, "HSE06-D3(BJ)": -0.12, "rev-vdW-DF2": -0.1, "RPBE": -0.07, "ωB97M-V": -0.11}, "agreement": "The slab's 4 methods with dispersion agree on the sign, and span 0.04 eV. RPBE, without dispersion, has the same sign as r²SCAN+rVV10.", "zero_point_term_to_add_eV": {"r²SCAN+rVV10": -0.01}}, {"quantity": "reaction energy to the lowest product found", "definition": "The same equation's energy, to the lowest product of a separate search over sites and conformers, which a learned potential proposed and DFT relaxed. No path to that product was calculated. This case's series take this value. Its route or site, before it relaxed: towards a Zr atom bonded to six O, with the W brought to an O atom bonded to two Zr. In it Zr99 is bonded to O75, O78, F113, O96, O105 and O102; O106 is bonded to W109, Zr82 and Zr91; W109 is bonded to O79, F115, F111, O106, F112 and F114; F113 is bonded to Zr99 and Zr82. The surface has also rebuilt (Zr90–F110 and Zr97–F112 formed, and Zr82–F110, Zr91–F110, Zr97–F110 and Zr98–F115 parted), which the value includes.", "eV": {"r²SCAN+rVV10": -0.76, "HSE06-D3(BJ)": -0.79, "rev-vdW-DF2": -0.82, "RPBE": -0.95, "ωB97M-V": -0.87}, "agreement": "The slab's 4 methods with dispersion agree on the sign, and span 0.11 eV, or 14% of r²SCAN+rVV10's value. RPBE, without dispersion, has the same sign as r²SCAN+rVV10."}], "notes": ["No rate is given, since the barrier or the vibrations that were calculated don't support one."], "states": {"about": "All of these are r²SCAN+rVV10's, unless a key names another method. An atom's number is its place in the cell, and a bonded neighbour is any atom within about 1.3 times the sum of the covalent radii, which at a saddle can be a mere contact. Energies count from the surface before the step, with any arriving gas far away. An imaginary wavenumber is from DFT's curvature along a direction that the optimiser's model gave, so its size is a lower limit. A slab's gap and edges are those of the whole thin slab at its k-points, surface states and underside included, so they aren't the material's own. The dipole is the whole cell's, and is positive where its positive end is on top.", "in_order": [{"state": "the surface before the step", "is": "a minimum", "energy_eV": 0.0, "lengths_Å": {"W109–F113": 2.14, "W109–O108": 3.66}, "bonded_neighbours_Å": {"O108": "Zr84 1.93, Zr98 2.00", "W109": "O79 1.69, O101 1.99, F112 1.84, F111 1.85, F113 2.14, F115 2.14, F114 2.18", "F113": "Zr88 2.09, W109 2.14"}, "bader_charges_e": {"O108": -1.2, "W109": 3.21, "F113": -0.73}, "gap_eV": {"r²SCAN+rVV10": 3.98, "HSE06-D3(BJ)": 5.09}, "band_edges_from_the_vacuum_eV": {"r²SCAN+rVV10": {"highest_filled": -7.97, "lowest_empty": -3.99}, "HSE06-D3(BJ)": {"highest_filled": -8.72, "lowest_empty": -3.62}}, "dipole_e_Å": -0.8}, {"state": "the path's start", "is": "a minimum", "energy_eV": 0.1, "lengths_Å": {"W109–F113": 2.13, "W109–O108": 3.54}, "other_bonds_since_the_reactants": "Zr88–F114 and Zr91–F112 formed, and Zr91–F114 parted"}, {"state": "the saddle", "is": "a saddle", "energy_eV": 0.39, "lengths_Å": {"W109–F113": 2.72, "W109–O108": 2.9}, "imaginary_wavenumber_per_cm": 46, "bonded_neighbours_Å": {"O108": "Zr84 1.95, Zr98 2.03", "W109": "O79 1.68, O101 2.02, F111 1.84, F115 1.94, F112 1.96, F114 2.02", "F113": "Zr88 1.96"}, "bader_charges_e": {"O108": -1.22, "W109": 3.19, "F113": -0.73}, "gap_eV": {"r²SCAN+rVV10": 3.29, "HSE06-D3(BJ)": 4.41}, "dipole_e_Å": -0.6, "other_bonds_since_the_reactants": "Zr91–F112 formed"}, {"state": "the path's end", "is": "a minimum", "energy_eV": -0.08, "lengths_Å": {"W109–F113": 3.58, "W109–O108": 2.21}, "bonded_neighbours_Å": {"O108": "Zr84 2.01, Zr98 2.11, W109 2.21", "W109": "O79 1.68, O101 2.06, O108 2.21, F111 1.86, F112 1.88, F115 2.08, F114 2.13", "F113": "Zr88 1.91"}, "bader_charges_e": {"O108": -1.27, "W109": 3.19, "F113": -0.69}, "gap_eV": {"r²SCAN+rVV10": 4.13, "HSE06-D3(BJ)": 5.23}, "dipole_e_Å": -0.96}]}, "structures": {"about": "Positions in Å of the reacting groups and the atoms that hold them, with the vacuum along +z. The slab is periodic in its plane, so two bonded atoms may be printed a cell apart. The minima and saddles are r²SCAN+rVV10's.", "the path's start": "O79 2.80 5.52 17.68; Zr84 7.77 5.59 13.33; Zr88 2.00 5.78 13.55; Zr98 5.21 7.39 13.95; O101 4.17 5.38 14.25; O108 6.78 6.43 14.76; W109 3.76 5.40 16.30; F111 5.36 5.16 17.21; F112 4.30 3.51 15.94; F113 2.42 6.80 15.40; F114 2.20 4.48 15.45; F115 4.59 7.16 16.15", "the saddle": "O79 3.43 5.16 17.60; Zr84 7.76 5.58 13.32; Zr88 2.01 5.80 13.56; Zr98 5.21 7.42 13.91; O101 4.23 5.41 14.30; O108 6.69 6.34 14.77; W109 4.49 5.22 16.30; F111 5.97 5.55 17.34; F112 5.65 3.70 15.85; F113 2.08 6.19 15.49; F114 3.38 3.67 15.64; F115 4.48 7.15 16.06", "the path's end": "O79 4.13 5.05 17.41; Zr84 7.78 5.53 13.31; Zr88 1.97 5.76 13.65; Zr98 5.14 7.40 13.91; O101 4.33 5.26 14.47; O108 6.68 6.27 14.81; W109 5.34 5.30 16.27; F111 6.30 6.44 17.38; F112 6.84 4.22 16.59; F113 1.89 5.96 15.55; F114 4.88 3.29 15.76; F115 4.55 7.18 15.91"}, "run_times": ["search for the lowest product with the learned potential PET-MAD and D3(BJ), 2 runs (115 atoms): 367 to 737 s each on 16 vCPUs (AMD EPYC, Intel Xeon).", "first guesses at the step's saddles with the learned potential PET-MAD and D3(BJ), 2 runs (115 atoms): 422 to 470 s each on 16 vCPUs (AMD EPYC).", "relaxations with a learned potential, and not DFT, 2 runs (115 atoms): 31 to 65 s each on one shared H100.", "checks of the proposed structures with the learned potential PET-MAD and D3(BJ), 3 runs (115 atoms): 26 to 73 s each on 8 vCPUs (AMD EPYC, Intel Xeon).", "r²SCAN+rVV10 relaxation in our DFT code, with the learned potential PET-MAD choosing the steps, 10 runs (108 to 115 atoms): 48 to 163 s each on 16 vCPUs (AMD EPYC, Intel Xeon).", "r²SCAN+rVV10 single point in our DFT code, with a search for lower electronic states, 13 runs (108 to 115 atoms): 82 to 371 s each on 16 vCPUs (AMD EPYC, AMD EPYC 9755, Intel Xeon).", "r²SCAN+rVV10 relaxation of a molecule in our DFT code, with the learned potential PET-MAD choosing the steps (7 atoms): 19 s on 8 vCPUs (AMD EPYC).", "r²SCAN+rVV10 single point of a molecule in our DFT code, with a search for lower electronic states (7 atoms): 31 s on 8 vCPUs (AMD EPYC).", "search for the step's paths with the learned potential PET-MAD and D3(BJ) (115 atoms): 5,384 s on 16 vCPUs (AMD EPYC).", "searches for saddles and their ends with a learned potential, and not DFT, 3 runs (115 atoms): 15 to 244 s each on one shared H100.", "turning groups about their bonds, with no energies: 2 s on 4 vCPUs (Intel Xeon).", "r²SCAN+rVV10 search for saddles and their ends in our DFT code, with the learned potential PET-MAD choosing the steps (115 atoms): 695 s on 16 vCPUs (Intel Xeon).", "rev-vdW-DF2 single point in our DFT code, with a search for lower electronic states, 2 runs (115 atoms): 62 to 82 s each on 16 vCPUs (Intel Xeon).", "RPBE single point in our DFT code, with a search for lower electronic states, 2 runs (115 atoms): 41 to 53 s each on 16 vCPUs (AMD EPYC, Intel Xeon).", "HSE06-D3(BJ) single point in our DFT code, with a search for lower electronic states, 2 runs (115 atoms): 21 to 26 s each on one H100.", "ωB97M-V single point in our DFT code, with a search for lower electronic states, 2 runs (115 atoms): 54 to 61 s each on one H100.", "rev-vdW-DF2 single points on 2 structures in our DFT code, with a search for lower electronic states (115 atoms): 300 s on 16 vCPUs (Intel Xeon).", "RPBE single points on 2 structures in our DFT code, with a search for lower electronic states (115 atoms): 183 s on 16 vCPUs (Intel Xeon).", "HSE06-D3(BJ) single points on 2 structures in our DFT code, with a search for lower electronic states (115 atoms): 40 s on one H100.", "ωB97M-V single points on 2 structures in our DFT code, with a search for lower electronic states (115 atoms): 113 s on one H100.", "r²SCAN+rVV10 force constants by finite differences in our DFT code, 3 runs (115 atoms): 317 to 695 s each on 16 vCPUs (AMD EPYC, Intel Xeon)."]}